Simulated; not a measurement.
{"formula": "Ba3Lu4O9", "space_group": "R3", "property": "Seebeck coefficient against doping and temperature", "of": {"carriers": "holes"}, "method": {"name": "Boltzmann equation at a constant relaxation time, on HSE06's bands with spin–orbit coupling, as our own script fitted them to its levels and r²SCAN's", "program": "The DFT code and BoltzTraP2 26.3.1"}, "notes": ["BoltzTraP2 interpolated the bands from 105 k-points that symmetry leaves distinct, and misses further points near the edges by about 1 meV.", "Each mass is that of one parabolic band with as many holes and the same conductivity or Seebeck coefficient.", "The values without an axis are for grains of all orientations side by side.", "While one sign of carrier conducts, the coefficient depends on how the relaxation time changes with energy, and not on its length. The second set of values has scattering in proportion to the density of states, which in doped crystals missed measurements by more, nearly always falling short, and sometimes had the wrong sign.", "Doping only moves the Fermi level in the static crystal's bands, which is crude at 10²¹ per cm³. Phonon drag and polarons are left out, and whether the crystal can be so doped or so heated isn't calculated.", "The remaining notes are on the crystal's structure and ground state.", "The gap in r²SCAN is typically 20 to 30% too narrow, by our tests."], "caution": "Some of these results are doubtful; see the notes after them.", "structure": {"cell": {"a": 5.999, "c": 24.866}, "sites": [["Ba", "3a", 0, 0, 0], ["Ba", "3a", 0, 0, 0.1617], ["Ba", "3a", 0, 0, 0.5829], ["Lu", "3a", 0, 0, 0.2987], ["Lu", "3a", 0, 0, 0.4233], ["Lu", "3a", 0, 0, 0.7373], ["Lu", "3a", 0, 0, 0.8623], ["O", "9b", 0.0009, 0.5412, 0.5808], ["O", "9b", 0.0137, 0.443, 0.0247], ["O", "9b", 0.1134, 0.7646, 0.4683]], "relaxed_in": "r²SCAN", "starting_structure": "a calculated one from the Materials Project"}, "values": {"net_doping_per_cm3": [1e+18, 1e+19, 1e+20, 1e+21], "seebeck_coefficient_microvolt_per_K": {"300 K": [683, 486, 298, 135], "600 K": [778, 579, 382, 189], "900 K": [818, 620, 421, 224]}, "seebeck_coefficient_with_scattering_by_density_of_states_microvolt_per_K": {"300 K": [550, 353, 173, 66], "600 K": [689, 491, 296, 120], "900 K": [754, 556, 358, 167]}, "seebeck_coefficient_by_axis_microvolt_per_K": {"a": {"300 K": [714, 516, 325, 149], "600 K": [795, 597, 399, 203], "900 K": [834, 636, 438, 241]}, "c": {"300 K": [665, 468, 281, 124], "600 K": [763, 565, 368, 175], "900 K": [802, 604, 405, 208]}}, "conductivity_over_relaxation_time_1e18_per_ohm_m_s": {"300 K": [0.011, 0.11, 1.1, 9.7], "600 K": [0.0076, 0.076, 0.75, 6.8], "900 K": [0.0052, 0.052, 0.51, 4.7]}, "conductivity_over_relaxation_time_by_axis_1e18_per_ohm_m_s": {"a": {"300 K": [0.0064, 0.064, 0.64, 6.5], "600 K": [0.0051, 0.051, 0.51, 4.8], "900 K": [0.0038, 0.038, 0.37, 3.5]}, "c": {"300 K": [0.022, 0.21, 2.0, 16], "600 K": [0.013, 0.13, 1.2, 11], "900 K": [0.008, 0.079, 0.79, 7.0]}}, "fermi_level_below_the_valence_band_top_eV": {"300 K": [-0.13, -0.07, -0.01, 0.08], "600 K": [-0.34, -0.22, -0.1, 0.03], "900 K": [-0.58, -0.4, -0.22, -0.03]}, "conductivity_mass_in_electron_masses": {"300 K": [2.5, 2.5, 2.5, 2.9], "600 K": [3.7, 3.7, 3.7, 4.2], "900 K": [5.5, 5.5, 5.5, 6.0]}, "seebeck_mass_in_electron_masses": {"300 K": [4.3, 4.4, 4.7, 5.3], "600 K": [4.5, 4.5, 4.5, 4.3], "900 K": [4.1, 4.1, 4.1, 3.9]}, "highest_power_factor_over_relaxation_time_1e10_W_per_m_K2_s": {"300 K": 18, "600 K": 24, "900 K": 24}, "doping_at_that_power_factor_per_cm3": {"300 K": 8e+20, "600 K": 1e+21, "900 K": 1e+21}, "seebeck_coefficient_at_that_power_factor_microvolt_per_K": {"300 K": 151, "600 K": 189, "900 K": 224}, "gap_of_these_bands_eV": 4.96}, "ground_state": {"method": "r²SCAN", "program": "dft", "energy_above_hull_meV_per_atom": 0, "magnetic_order": "none"}, "notes_on_the_results": {"notes": ["The bands are r²SCAN's, corrected by a fit to HSE06's own levels at 46 k-points. Near the edges the fit misses a point that is left out of it by about 15 meV, on average.", "The bands have a gap of 4.96 eV, against a gap of 3.77 eV in r²SCAN with spin–orbit coupling.", "Within 0.3 eV of their top, the valence bands have maxima at Γ (one valley), at a point near k = (0, 0, 0.25) (2 valleys, with one spin, 0.06 eV lower) and at Γ (one valley, with one spin, 0.10 eV lower). Here k is in the reciprocal axes of the conventional cell. Near the valence band's top the fit misses one of HSE06's own levels by 38 meV, so a valley there may be only the fit's, and the holes' masses and coefficients may be well off. Valleys with a barrier of under 15 meV between them count as one. Where the coupling parts the spins, a valley that is named for a point may lie beside it.", "The highest power factor is sought among the dopings of 10¹⁷ to 10²¹ per cm³ that give the coefficient the carriers' own sign, and leave the Fermi level within 0.5 eV of the gap. At 600 and 900 K it is still rising at one of those limits."], "on_the_method": {"known_error": "In our only tests with gaps over 1 eV in r²SCAN, on three oxides and TiCoSb, whose gaps reach 2.2 eV, it fell short of all 14 measured coefficients, typically by a third."}}, "run_times": {"this_property": ["r²SCAN+SOC single point with band energies, 5 runs (16 atoms, 49 k-points): from 20 s (bands at 4 k-points) to 66 s (bands at 59 k-points) on 16 vCPUs (AMD EPYC), summing to 3.5 min.", "Gaussian-process model of a hybrid's correction to the bands, 4 runs: 1 to 3 s each on 4 vCPUs (AMD EPYC), summing to 8 s.", "HSE06+SOC single point with band energies, 4 runs (16 atoms, 16 k-points, light settings): from 2.0 min (bands at 9 k-points) to 2.9 min (bands at 12 k-points) on 32 vCPUs (AMD EPYC), summing to 10 min.", "BoltzTraP2, band interpolation and Boltzmann transport (16 atoms, 52 bands, 105 irreducible k-points): 19 s on 4 vCPUs (AMD EPYC).", "BoltzTraP2, band interpolation and search for valleys (16 atoms, 52 bands, 105 irreducible k-points): 5 s on 4 vCPUs (AMD EPYC).", "Together these used 6.3 vCPU-hours."]}}